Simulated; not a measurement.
{"formula": "C7H7NO6Zn", "space_group": "C2/c", "property": "electric field gradients and quadrupole couplings", "method": {"name": "r²SCAN+rVV10", "program": "dft", "known_error": "In our tests on 74 crystals, 83 quadrupole couplings of various elements lay typically 10% from the measured ones, and within 25% four times in five, though small ones can be far off."}, "notes": ["The gradients are for atoms at rest. Vzz is the tensor's principal value of largest size. A coupling is the size of eQVzz/h, for the isotope's tabulated quadrupole moment Q (Stone, IAEA, INDC(NDS)-0833, 2021). A site's number counts its element's sites in the structure's order.", "Our tests had no ²H, and no ¹⁴N in a molecule. Where water or a CH₃, NH₃ or NH₄ group turns, a measured coupling is an average, and can be far smaller.", "The remaining notes are on the crystal's structure and ground state.", "The gap in r²SCAN+rVV10 is typically 20 to 30% too narrow, by our tests."], "caution": "Some of these results are doubtful; see the notes after them.", "values": {"sites": {"N": {"Vzz_1e21_V_per_m2": -7.31, "asymmetry": 0.21, "Vzz_axis": "along b", "isotope": "14N", "quadrupole_coupling_size_MHz": 3.61, "highest_NQR_line_MHz": 2.9}, "H1": {"Vzz_1e21_V_per_m2": 2.75, "asymmetry": 0.03, "isotope": "2H", "quadrupole_coupling_size_MHz": 0.19, "highest_NQR_line_MHz": 0.144}, "H2": {"Vzz_1e21_V_per_m2": 3.28, "asymmetry": 0.12, "isotope": "2H", "quadrupole_coupling_size_MHz": 0.227, "highest_NQR_line_MHz": 0.177}, "H3": {"Vzz_1e21_V_per_m2": 3.12, "asymmetry": 0.14, "isotope": "2H", "quadrupole_coupling_size_MHz": 0.215, "highest_NQR_line_MHz": 0.169}, "H4": {"Vzz_1e21_V_per_m2": 2.79, "asymmetry": 0.04, "isotope": "2H", "quadrupole_coupling_size_MHz": 0.193, "highest_NQR_line_MHz": 0.146}, "Zn": {"Vzz_1e21_V_per_m2": 6.09, "asymmetry": 0.68, "isotope": "67Zn", "quadrupole_coupling_size_MHz": 18.0, "highest_NQR_line_MHz": 5.01}, "C1": {"Vzz_1e21_V_per_m2": 4.52, "asymmetry": 0.09}, "C2": {"Vzz_1e21_V_per_m2": 3.83, "asymmetry": 0.71}, "C3": {"Vzz_1e21_V_per_m2": 2.42, "asymmetry": 0.37}, "C4": {"Vzz_1e21_V_per_m2": 3.6, "asymmetry": 0.23}, "O1": {"Vzz_1e21_V_per_m2": -12.5, "asymmetry": 0.71, "isotope": "17O", "quadrupole_coupling_size_MHz": 7.73, "highest_NQR_line_MHz": 2.14}, "O2": {"Vzz_1e21_V_per_m2": -10.1, "asymmetry": 0.92, "isotope": "17O", "quadrupole_coupling_size_MHz": 6.24, "highest_NQR_line_MHz": 1.67}, "O3": {"Vzz_1e21_V_per_m2": -11.9, "asymmetry": 0.58, "isotope": "17O", "quadrupole_coupling_size_MHz": 7.37, "highest_NQR_line_MHz": 2.09}}}, "structure": {"cell": {"a": 9.986, "b": 11.892, "c": 7.042, "beta": 106.44}, "sites": [["N", "4e", 0, 0.1577, 0.25], ["H", "4e", 0, 0.8327, 0.25], ["H", "8f", 0.0735, 0.4019, 0.6216], ["H", "8f", 0.1101, 0.2743, 0.6042], ["H", "8f", 0.1964, 0.1493, 0.2112], ["Zn", "4e", 0, 0.3428, 0.25], ["C", "4e", 0, 0.9238, 0.25], ["C", "8f", 0.1108, 0.0999, 0.2318], ["C", "8f", 0.1171, 0.017, 0.7371], ["C", "8f", 0.246, 0.0779, 0.7282], ["O", "8f", 0.0395, 0.3324, 0.548], ["O", "8f", 0.1424, 0.4773, 0.2527], ["O", "8f", 0.2413, 0.1823, 0.7034]], "relaxed_in": "r²SCAN+rVV10", "starting_structure": "a measured one from the Crystallography Open Database"}, "ground_state": {"method": "r²SCAN+rVV10", "program": "dft", "energy_above_hull_meV_per_atom": 139, "magnetic_order": "none"}, "notes_on_the_results": {"notes": ["By Löwdin's projections, N's p orbital along the axis of Vzz holds 1.59 electrons, and the two across it 1.18 each on average. These counts move charge from anions to cations, so they compare only between sites with like neighbours, and to about 0.03 electron. In our tests such counts followed large changes of a gradient, but not always those of about 10%.", "Where the asymmetry is near 1, Vzz's sign and axis say little."]}, "run_times": {"this_property": ["r²SCAN+rVV10 single point with electric field gradients (44 atoms, 96 k-points): 19 s on 16 vCPUs (AMD EPYC).", "r²SCAN+rVV10 single point (44 atoms, 96 k-points): 21 s on 16 vCPUs (AMD EPYC).", "Together these used 11 vCPU-minutes."]}}